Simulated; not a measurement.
{"formula": "Li5Cr2N5", "space_group": "P-1", "property": "band gap", "method": {"name": "HSE06, without phonons or spin–orbit coupling", "program": "dft", "known_error": "In our tests on 44 magnetic insulators of 3d metals, HSE06 missed the measured gap, mostly an edge of absorption, by 0.7 eV on average, and was usually too wide."}, "notes": ["The least direct gap is taken within one spin.", "HSE06's band edges were sought on its k-mesh, at points where the ground state's bands lie at or near their edges, and where its own levels pointed to a narrower gap. So a place that symmetry doesn't fix is usually taken from those bands, and is only rough.", "HSE06 can open a false gap in a magnetic chalcogenide, pnictide or intermetallic compound of V, Cr, Fe, Co or Ni that is really a metal, or make a real gap far too wide: in one of our tests three times the measured one.", "Coordinates of k are in the reciprocal axes of the conventional cell.", "The remaining notes are on the crystal's structure and ground state.", "r²SCAN can give a metal moments that are too large, or that the real one lacks, and can choose the wrong order."], "caution": "The crystal's structure or ground state is in some doubt; see the notes after the results.", "structure": {"cell": {"a": 4.887, "b": 6.223, "c": 8.167, "alpha": 94.33, "beta": 107.2, "gamma": 95.04}, "sites": [["Li", "1a", 0, 0, 0], ["Li", "1c", 0, 0.5, 0], ["Li", "2i", 0.2974, 0.0177, 0.5591], ["Li", "2i", 0.2979, 0.519, 0.5593], ["Li", "2i", 0.4915, 0.1002, 0.8776], ["Li", "2i", 0.4932, 0.5998, 0.8777], ["Cr", "2i", 0.0725, 0.2268, 0.2946], ["Cr", "2i", 0.0759, 0.7269, 0.2953], ["N", "2i", 0.0031, 0.2508, 0.5032], ["N", "2i", 0.2169, 0.3189, 0.8755], ["N", "2i", 0.2197, 0.8189, 0.8764], ["N", "2i", 0.2788, 0.9874, 0.2926], ["N", "2i", 0.2799, 0.4944, 0.2928]], "relaxed_in": "r²SCAN", "starting_structure": "a calculated one from the Alexandria database"}, "values": {"band_gap_eV": 0.77, "gap_type": "indirect", "valence_top_at": "zone-boundary point k = (0.5, 0, 0)", "conduction_bottom_at": "near k = (−0.43, 0.41, 0.63)", "least_direct_gap_eV": 0.91, "least_direct_gap_at": "zone-boundary point k = (0, 0, 0.5)"}, "ground_state": {"method": "r²SCAN", "program": "dft", "energy_above_hull_meV_per_atom": 78, "band_gap_eV": 0.0, "magnetic_order": "ferromagnetic", "kind_of_order_is_decided_in_this_method": false}, "notes_on_the_results": {"notes": ["Both edges belong to the majority spin.", "The structure was relaxed as a metal's, since r²SCAN leaves it no gap.", "The remaining notes are on the crystal's structure and ground state.", "The crystal's relaxation began in space group C2/m with 12 atoms in the primitive cell, and didn't keep that symmetry.", "The ground state's bands, in r²SCAN, touch or overlap only slightly, and that functional can close a real gap."]}, "run_times": {"this_property": ["HSE06 single point with band energies, 3 runs (24 atoms, 72 k-points, spin-polarised): from 2.7 min to 3.5 min (both of those: bands at 14 k-points) on 16 vCPUs (Intel Xeon), summing to 9.4 min.", "PBEsol+U single point, 5 runs (24 atoms, 12 k-points, spin-polarised): 10 to 18 s each on 4 vCPUs (Intel Xeon), summing to 65 s.", "PBEsol+U search for the lowest filling of the orbitals (24 atoms, 12 k-points, spin-polarised, light settings): 91 s on 4 vCPUs (Intel Xeon).", "Together these used 2.7 vCPU-hours."]}}